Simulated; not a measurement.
{"material": "amorphous SiO₂/largely crystalline HfO₂ with an oxide layer of 50% Mo and 50% Zr", "family": "dipole layers between amorphous silica and largely crystalline hafnia", "design": {"dopant": "Zr", "codopant": "Mo", "share": 50}, "added_cations_1e14_per_cm2": {"Mo": 3.63, "Zr": 3.63}, "method": "Learned potentials made this structure. NEP89 quenched the two films, and PET-MAD relaxed them, and then, with every mass set to 25 u, melted the middle of the stack at 5000 K, held it at 3200 K for 4.5 ps, cooled it to 1400 K in 9 ps and then to 100 K, and relaxed it. r²SCAN at 500 eV (PAW, Γ point, dipole correction) then relaxed it for up to 12 steps, towards 0.12 eV/Å. Atoms tagged 0 stayed where the potentials put them, and those tagged 2 moved as one body. The undoped stacks' and crystalline oxides' values were calculated beforehand in the DFT code, with the same PAW files. A threshold shift is the vacuum step of a blank, which is the same stack with a layer of HfO₂, less this stack's.", "check_against_measurements": "This method missed its check: for six elements, differences between mean shifts were 0.32 V off, where 0.25 was allowed and predicting no change gives 0.44. That supports a large change's direction, and not its size. The other quantities are unchecked. No measured shift was compared for Mo. No measured shift was compared for Zr.", "limits": "There is no silicon channel, gate metal or fixed charge, and the layer was put at the interface by hand. The potentials have no explicit long-range electrostatics. PET-MAD's energies favour large dipoles more than r²SCAN's do, so it probably exaggerates differences between layers. The slab's free faces can set its gap. The melt's height is fixed by an assumed volume for each oxide, which the added thickness mostly repeats.", "note": "This is one small glass. Its step scatters from glass to glass by 0.6 to 1.2 V, depending on the layer, so only the mean of many is a prediction. A state's shares are as the DFT code divides it among the atoms, and another division would give other shares.", "zero_of_the_shifts": "The blank only adds HfO₂ to HfO₂, which should shift nothing, yet its vacuum step lies 0.26 ± 0.05 V from that of the stack with no layer, for an unknown cause. So the zero of these shifts is unsure by about that much, and those from the blank were mostly more negative than the measured ones. This layer's mean shift is negative from the blank and positive from the stack with no layer, so the calculation doesn't show which way it moves a threshold.", "threshold_shift_of_all_cells_V": {"mean": -0.153, "standard_error": 0.071, "cells": 123, "mean_from_the_stack_with_no_layer": 0.115}, "r2SCAN": {"vacuum_step_hafnia_less_silica_eV": -1.975, "slab_gap_eV": 1.902, "highest_filled_state_shares": {"Si": 0.0, "O": 0.94, "Hf": 0.02, "Zr": 0.03, "Mo": 0.01}, "lowest_empty_state_shares": {"Si": 0.02, "O": 0.39, "Hf": 0.0, "Zr": 0.0, "Mo": 0.58}, "threshold_shift_V": 0.282, "largest_force_left_eV_per_angstrom": 0.117, "dopants": {"Mo": {"effective_coordination_number": 4.36, "oxygen_bond_angstrom": 1.823, "share_of_its_oxygens_on_Si": 0.21, "share_of_its_oxygens_on_Hf": 0.37}, "Zr": {"effective_coordination_number": 5.06, "oxygen_bond_angstrom": 2.054, "share_of_its_oxygens_on_Si": 0.29, "share_of_its_oxygens_on_Hf": 0.57}}, "Si_O_Si_bridges": 43, "oxygens_on_one_Si": 10, "O_O_bonds": 0}, "structure_from_the_learned_potentials": {"cell_angstrom": [10.5, 10.5, 30.0], "elements": "Si O O O O O Si O O O O O Si Si O Si O O O Si O O O Si O Si Si Si O O Si Si O Si Si Si O O O Si Si O Si O O Si O O O O O Si O Si O O O O Si O Si O Si O O O O O O O O O O O O O O O Hf Hf O O O O O Hf Hf Hf Hf O O O O O O O Hf O Hf Hf O Hf O Hf Hf O O O O O Hf O O O O O O Hf O O O Hf O O Hf Hf O Hf O O Hf O Hf Hf O Hf O O O O O O Hf Hf Zr Mo O O Mo O O O O O Zr O O O O O O O Zr Mo O O O Zr O O Mo O", "tags": "1101111100111111100001001000011101100010000010000010101010100010111001111112221212212121112122112122222122211121121221121211111222122122111222111111111111111111111111111111", "positions_angstrom": [[9.605, 4.919, 12.326], [2.919, 4.621, 13.392], [5.498, 1.942, 7.797], [8.212, 1.064, 12.015], [7.978, 5.097, 12.432], [5.171, 6.457, 9.802], [3.525, 6.277, 9.564], [10.176, 5.481, 13.749], [8.62, 5.064, 6.697], [3.021, 6.167, 8.003], [3.453, 0.264, 12.208], [10.12, 5.814, 11.091], [4.947, 8.03, 10.292], [6.593, 4.726, 13.169], [4.267, 2.945, 11.841], [6.944, 6.226, 15.867], [5.136, 8.675, 11.749], [2.45, 4.68, 5.794], [6.457, 4.384, 8.026], [3.416, 8.642, 6.258], [3.221, 0.674, 7.437], [8.494, 6.14, 9.073], [1.993, 8.897, 7.054], [6.089, 3.212, 6.974], [3.768, 6.853, 19.044], [8.752, 9.887, 7.319], [2.376, 6.126, 6.488], [6.188, 8.374, 7.809], [5.011, 3.895, 5.971], [3.755, 1.409, 9.859], [3.822, 4.51, 12.083], [3.35, 1.692, 11.408], [9.232, 0.253, 6.019], [9.657, 6.918, 9.959], [9.769, 5.95, 15.236], [0.744, 7.982, 7.58], [3.233, 3.182, 7.789], [9.786, 8.64, 7.491], [0.532, 7.346, 9.117], [7.53, 5.58, 7.813], [8.826, 3.444, 6.598], [0.48, 1.343, 7.637], [0.002, 1.269, 6.077], [3.533, 9.895, 5.227], [3.141, 5.156, 10.695], [3.462, 3.5, 6.19], [7.404, 2.807, 6.127], [4.726, 8.61, 7.191], [8.807, 0.345, 8.638], [3.287, 2.171, 5.283], [3.773, 6.31, 15.541], [3.953, 1.818, 8.338], [0.132, 0.566, 12.359], [2.821, 0.724, 5.83], [1.161, 2.974, 15.195], [9.991, 2.781, 5.67], [5.302, 5.2, 12.349], [9.069, 2.975, 8.14], [4.735, 9.897, 12.737], [6.768, 6.92, 7.391], [9.789, 1.638, 8.697], [0.836, 6.633, 6.65], [0.302, 2.025, 11.667], [7.237, 9.408, 7.145], [3.32, 7.881, 9.999], [10.302, 1.868, 10.153], [10.069, 3.365, 12.237], [3.229, 7.18, 5.577], [1.272, 0.677, 5.316], [9.145, 8.264, 10.782], [7.055, 5.58, 17.321], [6.021, 8.809, 9.362], [9.308, 0.124, 19.193], [8.937, 5.406, 21.104], [4.223, 0.98, 18.787], [10.105, 5.339, 24.723], [2.047, 5.345, 24.762], [7.616, 3.597, 22.954], [2.498, 8.557, 19.162], [0.9, 0.09, 24.343], [6.735, 10.295, 19.718], [10.142, 3.589, 22.766], [2.049, 8.839, 24.763], [4.271, 2.973, 15.998], [4.849, 5.351, 24.704], [0.113, 10.497, 20.717], [3.48, 8.844, 23.228], [10.238, 3.584, 20.631], [2.261, 5.257, 19.014], [3.586, 3.516, 19.117], [4.851, 1.85, 24.706], [4.088, 8.888, 20.754], [10.142, 7.091, 22.767], [4.89, 7.096, 22.746], [1.216, 7.044, 18.979], [6.671, 7.475, 19.67], [8.733, 5.347, 23.25], [10.309, 8.499, 13.505], [8.732, 1.847, 23.25], [0.9, 7.092, 24.345], [7.618, 7.099, 22.955], [6.14, 0.099, 24.338], [4.849, 8.848, 24.702], [5.14, 1.465, 16.945], [0.901, 3.591, 24.345], [2.362, 0.091, 22.945], [4.889, 3.594, 22.75], [6.12, 5.074, 20.264], [6.239, 2.085, 20.607], [2.649, 8.744, 17.215], [6.142, 3.598, 24.338], [8.989, 1.85, 21.164], [5.183, 9.927, 16.69], [7.289, 5.349, 24.767], [0.152, 9.96, 15.877], [2.364, 3.594, 22.948], [10.105, 8.847, 24.722], [8.082, 8.874, 19.138], [2.081, 1.66, 17.501], [2.051, 1.84, 24.762], [9.052, 8.806, 21.074], [6.142, 7.099, 24.335], [0.975, 1.866, 20.74], [0.958, 5.263, 20.723], [4.856, 3.56, 20.684], [10.402, 7.027, 20.632], [2.077, 4.952, 17.113], [3.481, 1.844, 23.231], [7.292, 1.85, 24.773], [7.614, 0.1, 22.956], [7.873, 1.655, 19.387], [7.289, 8.85, 24.768], [3.48, 5.346, 23.23], [5.01, 6.903, 20.579], [2.361, 7.094, 22.943], [8.732, 8.85, 23.249], [1.115, 8.696, 20.84], [3.718, 5.31, 21.138], [8.691, 3.612, 19.233], [4.888, 0.097, 22.749], [10.109, 1.841, 24.719], [10.14, 0.087, 22.763], [6.872, 9.476, 15.64], [5.001, 0.323, 20.541], [3.969, 8.227, 15.814], [2.301, 1.936, 19.139], [7.984, 9.228, 17.186], [9.124, 7.05, 19.011], [10.004, 2.834, 15.736], [4.898, 9.314, 14.212], [3.662, 1.832, 21.136], [9.827, 1.96, 17.17], [8.396, 6.794, 15.326], [1.894, 0.054, 19.5], [3.038, 4.439, 15.461], [1.093, 3.467, 19.039], [6.553, 1.029, 15.224], [5.828, 0.613, 12.641], [2.394, 8.837, 14.509], [1.877, 2.292, 11.583], [8.902, 2.124, 14.493], [6.066, 7.585, 15.837], [9.216, 9.677, 12.228], [0.728, 8.628, 15.03], [0.422, 6.952, 15.81], [6.733, 2.078, 17.816], [7.928, 9.871, 13.843], [7.791, 5.506, 19.196], [6.655, 3.079, 13.282], [6.487, 5.189, 14.708], [7.252, 1.387, 13.485], [9.55, 4.61, 16.142]]}, "structure_after_r2SCAN": {"cell_angstrom": [10.5, 10.5, 30.0], "elements": "Si O O O O O Si O O O O O Si Si O Si O O O Si O O O Si O Si Si Si O O Si Si O Si Si Si O O O Si Si O Si O O Si O O O O O Si O Si O O O O Si O Si O Si O O O O O O O O O O O O O O O Hf Hf O O O O O Hf Hf Hf Hf O O O O O O O Hf O Hf Hf O Hf O Hf Hf O O O O O Hf O O O O O O Hf O O O Hf O O Hf Hf O Hf O O Hf O Hf Hf O Hf O O O O O O Hf Hf Zr Mo O O Mo O O O O O Zr O O O O O O O Zr Mo O O O Zr O O Mo O", "tags": "1101111100111111100001001000011101100010000010000010101010100010111001111112221212212121112122112122222122211121121221121211111222122122111222111111111111111111111111111111", "positions_angstrom": [[9.717, 4.894, 12.276], [2.978, 4.604, 13.267], [5.498, 1.942, 7.797], [8.329, 0.948, 11.922], [8.091, 5.075, 12.383], [5.196, 6.43, 9.743], [3.551, 6.238, 9.535], [10.33, 5.538, 13.646], [8.62, 5.064, 6.697], [3.021, 6.167, 8.003], [3.499, 0.23, 12.192], [10.22, 5.705, 10.987], [4.953, 7.985, 10.26], [6.68, 4.642, 13.029], [4.34, 2.882, 11.81], [6.981, 6.14, 15.675], [5.137, 8.578, 11.731], [2.45, 4.68, 5.794], [6.457, 4.384, 8.026], [3.416, 8.642, 6.258], [3.221, 0.674, 7.437], [8.502, 6.132, 9.069], [1.993, 8.897, 7.054], [6.089, 3.212, 6.974], [3.804, 6.853, 18.756], [8.752, 9.887, 7.319], [2.376, 6.126, 6.488], [6.188, 8.374, 7.809], [5.011, 3.895, 5.971], [3.792, 1.358, 9.843], [3.905, 4.455, 11.983], [3.397, 1.648, 11.385], [9.232, 0.253, 6.019], [9.704, 6.861, 9.938], [9.849, 5.982, 15.121], [0.744, 7.982, 7.58], [3.233, 3.182, 7.789], [9.786, 8.64, 7.491], [0.555, 7.336, 9.102], [7.53, 5.58, 7.813], [8.826, 3.444, 6.598], [0.48, 1.343, 7.637], [0.002, 1.269, 6.077], [3.533, 9.895, 5.227], [3.198, 5.068, 10.609], [3.462, 3.5, 6.19], [7.404, 2.807, 6.127], [4.726, 8.61, 7.191], [8.807, 0.345, 8.638], [3.287, 2.171, 5.283], [3.84, 6.229, 15.404], [3.953, 1.818, 8.338], [0.238, 0.542, 12.354], [2.821, 0.724, 5.83], [1.199, 2.9, 15.041], [9.991, 2.781, 5.67], [5.395, 5.135, 12.207], [9.069, 2.975, 8.14], [4.792, 9.855, 12.656], [6.768, 6.92, 7.391], [9.789, 1.638, 8.697], [0.836, 6.633, 6.65], [0.365, 1.996, 11.649], [7.237, 9.408, 7.145], [3.324, 7.823, 10.007], [10.315, 1.875, 10.151], [10.154, 3.33, 12.268], [3.229, 7.18, 5.577], [1.272, 0.677, 5.316], [9.224, 8.165, 10.831], [7.079, 5.505, 17.136], [6.013, 8.807, 9.36], [9.33, 0.065, 18.946], [8.958, 5.358, 20.868], [4.23, 0.92, 18.576], [10.132, 5.285, 24.472], [2.075, 5.291, 24.512], [7.643, 3.543, 22.704], [2.486, 8.507, 18.911], [0.927, 0.035, 24.092], [6.761, 10.241, 19.481], [10.169, 3.534, 22.515], [2.076, 8.784, 24.512], [4.284, 2.884, 15.804], [4.876, 5.297, 24.453], [0.122, 10.457, 20.466], [3.507, 8.79, 22.977], [10.266, 3.532, 20.391], [2.311, 5.199, 18.832], [3.636, 3.448, 18.872], [4.878, 1.796, 24.455], [4.095, 8.842, 20.508], [10.169, 7.037, 22.516], [4.918, 7.042, 22.495], [1.249, 6.974, 18.771], [6.699, 7.425, 19.458], [8.76, 5.292, 23.0], [10.406, 8.509, 13.651], [8.759, 1.793, 22.999], [0.927, 7.037, 24.094], [7.645, 7.044, 22.704], [6.168, 0.045, 24.087], [4.877, 8.794, 24.451], [5.159, 1.369, 16.712], [0.928, 3.536, 24.094], [2.389, 0.037, 22.694], [4.917, 3.54, 22.499], [6.122, 5.036, 20.022], [6.267, 2.034, 20.366], [2.457, 8.619, 16.903], [6.169, 3.544, 24.087], [9.036, 1.775, 20.911], [5.177, 9.791, 16.595], [7.317, 5.294, 24.516], [0.409, 10.135, 15.799], [2.391, 3.54, 22.697], [10.132, 8.793, 24.471], [8.108, 8.817, 18.914], [2.12, 1.631, 17.28], [2.079, 1.786, 24.511], [9.079, 8.758, 20.835], [6.169, 7.044, 24.084], [1.023, 1.811, 20.501], [0.976, 5.212, 20.519], [4.892, 3.506, 20.436], [10.426, 6.976, 20.394], [2.107, 4.902, 16.935], [3.508, 1.789, 22.98], [7.32, 1.796, 24.522], [7.641, 0.046, 22.705], [7.896, 1.602, 19.139], [7.317, 8.796, 24.517], [3.507, 5.292, 22.979], [5.019, 6.866, 20.318], [2.388, 7.04, 22.692], [8.759, 8.795, 22.998], [1.142, 8.654, 20.588], [3.72, 5.266, 20.857], [8.704, 3.562, 19.026], [4.916, 0.043, 22.498], [10.137, 1.786, 24.468], [10.167, 0.033, 22.512], [6.889, 9.39, 15.467], [5.037, 0.268, 20.302], [4.015, 8.142, 15.653], [2.333, 1.881, 18.919], [8.049, 9.157, 16.971], [9.154, 6.996, 18.778], [10.047, 2.809, 15.588], [4.993, 9.284, 14.128], [3.684, 1.782, 20.885], [9.87, 1.99, 17.057], [8.413, 6.718, 15.117], [1.891, 0.002, 19.22], [3.077, 4.372, 15.304], [1.144, 3.424, 18.829], [6.53, 0.938, 15.065], [5.918, 0.522, 12.48], [2.508, 8.75, 14.323], [1.937, 2.276, 11.53], [8.919, 2.022, 14.404], [6.102, 7.497, 15.651], [9.386, 9.581, 12.261], [0.928, 8.678, 15.134], [0.402, 6.988, 15.824], [6.729, 2.013, 17.597], [8.0, 9.806, 13.76], [7.815, 5.462, 18.992], [6.762, 3.0, 13.081], [6.51, 5.056, 14.575], [7.335, 1.307, 13.343], [9.618, 4.588, 15.965]]}, "run_times": ["melt and quench of 2 cells with the learned potential PET-MAD, 64 runs (172 atoms): 2,144 to 6,633 s each on 4 vCPUs (AMD EPYC, Intel Xeon).", "r²SCAN relaxation, 127 runs (172 atoms): 118 to 975 s each on 16 vCPUs (AMD EPYC, Intel Xeon).", "HSE06 single point, 4 runs (172 atoms): 532 to 841 s each on 16 vCPUs (AMD EPYC)."]}